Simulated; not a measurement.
{"step": "SiCl2(CH3)2* → SiCl2CH3* + CH3*", "face": "W(110)", "about": "Part of a network of reactions for the thermal atomic layer deposition of W on itself. The slab was cut from the crystal at rev-vdW-DF2's lattice (a = 3.172 Å), and is 6.7 Å thick, with its lowest 50% of atoms held. In rev-vdW-DF2's tests of this slab with Cl, CO and an adatom, a finer k-mesh than the energies' moved an energy of adsorption by up to 0.04 eV (2.1%), a wider cell (where the site was the same) by 0.010 eV (0.5%), and more held layers by 0.02 eV (0.8%), where the percentages are of those energies' mean size.", "method": "Plane-wave PAW DFT in our DFT code. rev-vdW-DF2 made the structures and vibrations, from starts that learned potentials proposed, and r²SCAN+rVV10, optB88-vdW and RPBE are single points on those structures. optB88-vdW is close kin to rev-vdW-DF2, so their agreement shows little, and RPBE has no dispersion, so it binds large fragments too weakly. A star marks what is adsorbed. Each fragment is alone in its cell on a clean face, where a film that grows is crowded and rough. Energies are electronic, with no zero-point energy unless they say so. The slab is W64, with its lowest 32 atoms held, in a cell of 1.14 nm² by 25 Å, with a dipole correction. Its k-mesh is 3×3 for structures and 3×3 for energies, which are extrapolated from a Gaussian smearing of 0.2 eV. Each energy had a search for lower electronic states. rev-vdW-DF2's also tested for a magnet, and the other methods have spin only where it found one. Wavenumbers are with the slab held still, so by the reduced mass the stretch of a bond to one of its atoms is too low, by up to about half where that atom is much the lighter. Reactants and products are each at their lowest found, and apart, from runs that aren't among those timed here. For a metal complex that any cycle doses, a whole silane, H2, O2, O3 and N2O, that is only among the forms in which it lands from the gas. Free molecules and solids were relaxed in rev-vdW-DF2 too, in cells and meshes of their own, and each method has one cutoff for them and the slab. Atoms count as bonded within 1.22 times the sum of their covalent radii plus 0.1 Å, and hollows of different stacking aren't told apart.", "search": "The learned potential PET-MAD began 36 scans and 80 guesses with the bonds half made, and refined the lowest. Another learned potential climbed from 32 copies of the lowest tops. DFT tried 5 of the lowest paths, and a lower one may exist. Moves between sites and conformers are taken to be faster than the step. One calculator jumped between all these structures, which is the likely cause of any warning on its trajectory's energy.", "known_errors": ["Against 15 barriers of small molecules on Ru, Rh, Ir and NiAl, derived from measurements (three are those of functionals that match molecular beams, one of them RPBE), the mean absolute error was 0.41 eV (46% of the mean size) in rev-vdW-DF2, 0.50 (55%) in r²SCAN+rVV10, 0.35 (39%) in optB88-vdW and 0.16 (18%) in RPBE. On average rev-vdW-DF2 put the 7 from the gas 0.56 eV (77%) too low, the 5 splittings on the surface 0.29 eV (31%) too low and the 3 recombinations 0.28 eV (22%) too high. In rev-vdW-DF2, 29 differences between them of over 0.2 eV (0.87 on average) were 58% off, and 86% had the right sign. So rev-vdW-DF2 missed our pass mark (0.2 eV and 25%, with differences under 50% off and 85% right in sign). RPBE met it. Trends between faces are barely tested. No measured case had a halogen, a precursor or a large ligand, or was on Mo or a silicide.", "A random 162 steps were searched again on PET-MAD alone, about three times as hard and from another seed. In rev-vdW-DF2 its top was over 0.1 eV lower (about 14% of a typical barrier) in 24, and that much higher in 11. Only 10 of the lower ones were converged saddles that lead to the products, and those were at most 0.5 eV lower.", "As a test of the program alone, VASP made r²SCAN+rVV10 single points on the same structures for 1099 steps of smaller fragments without spin. Its barriers differed from our DFT code's by a mean 0.004 eV (0.6% of their mean size), and by at most 0.03."], "outcome": "The top is a saddle that was converged on DFT's forces, with a negative curvature along its mode. DFT relaxations from its two sides gave the structures before and after it. Those could stop at 0.05 eV/Å, so either may be a shelf and no true minimum.", "top_above_the_reactants_eV": {"rev-vdW-DF2": 0.79, "r²SCAN+rVV10": 0.69, "optB88-vdW": 1.0, "RPBE": 1.22, "range": "0.53 eV, 57% of their mean size (0.31 eV without RPBE)"}, "top_above_the_free_molecule_eV": {"rev-vdW-DF2": 0.1, "r²SCAN+rVV10": -0.15, "optB88-vdW": 0.26, "RPBE": 1.58, "range": "1.73 eV, 331% of their mean size (0.41 eV without RPBE)", "signs": "differ"}, "reaction_energy_eV": {"rev-vdW-DF2": -1.59, "r²SCAN+rVV10": -1.79, "optB88-vdW": -1.39, "RPBE": -1.21, "range": "0.58 eV, 39% of their mean size (0.40 eV without RPBE)", "signs": "agree"}, "rates": {"about": "By transition-state theory, at kT/h over the highest in free energy of the top and the two sides, with no tunnelling, diffusion or count of equivalent paths. Where two fragments meet, a constant is per site, and is to be multiplied by both coverages. The adsorbate's atoms vibrate harmonically on a rigid slab, with imaginary modes and those under 50 cm⁻¹ raised to that, which understates the entropy of what is loosely bound.", "°C": [200, 300, 400], "forward": {"rev-vdW-DF2_zero_point_change_to_the_top_eV": -0.12, "rev-vdW-DF2_prefactor_over_the_top_at_300_°C_per_s": "3.6e+11", "log10_rate_constant_per_s": {"rev-vdW-DF2": [4.4, 5.7, 6.6], "r²SCAN+rVV10": [5.5, 6.6, 7.3], "optB88-vdW": [2.2, 3.8, 5.0], "RPBE": [-0.1, 1.9, 3.4], "range": [5.6, 4.7, 3.9], "range_without_RPBE": [3.3, 2.8, 2.3]}}, "backward": {"rev-vdW-DF2_zero_point_change_to_the_top_eV": -0.03, "rev-vdW-DF2_prefactor_over_the_top_at_300_°C_per_s": "5.0e+12", "log10_rate_constant_per_s": {"rev-vdW-DF2": [-12.3, -7.9, -4.9], "r²SCAN+rVV10": [-13.4, -8.8, -5.6], "optB88-vdW": [-12.5, -8.1, -5.0], "RPBE": [-12.8, -8.4, -5.2], "range": [1.1, 0.9, 0.7], "range_without_RPBE": [1.1, 0.9, 0.7]}}, "from_the_gas": {"about": "Of an ideal gas that is trapped at every collision, and then either leaves or takes this step, on 15 sites a nm².", "collisions_per_site_and_s_at_10_Pa": [7100.0, 6500.0, 6000.0], "log10_chance_per_collision": {"rev-vdW-DF2": [-5.2, -5.0, -4.9], "r²SCAN+rVV10": [-2.5, -2.8, -3.0], "optB88-vdW": [-6.9, -6.4, -6.0], "RPBE": [-20.9, -18.0, -15.9], "range": [18.4, 15.2, 12.9], "range_without_RPBE": [4.4, 3.6, 3.0]}}}, "in_rev-vdW-DF2": {"apart": {"SiCl2(CH3)2*": "Cl to 1 W (×2)", "CH3*": "C to 3 W", "SiCl2CH3*": "Si to 3 W; Cl to 1 W (×2)"}, "along_the_path": {"before": {"eV_against_the_top_on_the_structures_mesh": -0.73, "parting_Si5–C6_Å": 1.85, "bonded": "Cl to 1 W"}, "top": {"eV_against_the_top_on_the_structures_mesh": 0.0, "parting_Si5–C6_Å": 2.1, "bonded": "C to 1 W (×2); H to 1 W (×2); Si to 2 W; Cl to 1 W"}, "after": {"eV_against_the_top_on_the_structures_mesh": -1.35, "parting_Si5–C6_Å": 2.93, "bonded": "C to 1 W; H to 1 W (×2); Si to 3 W; C to 2 W; Cl to 1 W"}}, "at_the_top": {"bonds_to_the_slab_Å": {"C1–W(s)": [2.5], "H3–W(s)": [2.11], "Si5–W(s)": [2.61, 2.69], "C6–W(s)": [2.47], "H9–W(s)": [2.14], "Cl10–W(s)": [2.58]}, "own_bonds_Å": {"C1–H3": 1.15, "C1–Si5": 1.99, "Si5–C6": 2.1, "C6–H9": 1.14, "Si5–Cl10": 2.26, "Si5–Cl11": 2.16}, "bader_charge_e": -0.75, "bader_charges_e": {"C1": -0.72, "Si5": 1.85, "C6": -0.62, "Cl10": -0.68, "Cl11": -0.71}, "work_function_eV": {"clean": 5.02, "with_it": 4.93}, "d_band_centre_of_the_bonded_atoms_when_clean_eV": 0.0, "largest_move_of_a_slab_atom_Å": 0.12, "wavenumbers_cm-1": "220i 31 50 79 84 163 172 175 204 234 256 309 316 358 407 446 484 572 678 707 736 1120 1229 1240 1245 1374 1382 2352 2431 2973 2987 3071 3072", "structure_Å": "C1 0.00 0.00 2.52; H2 -0.14 0.91 3.12; H3 -0.75 0.19 1.67; H4 -0.36 -0.88 3.06; Si5 1.98 -0.12 2.36; C6 4.04 -0.52 2.42; H7 4.05 -1.38 3.10; H8 4.47 0.37 2.88; H9 4.75 -0.92 1.63; Cl10 2.30 2.10 2.67; Cl11 1.96 -0.91 4.37; W(s) 0.53 -0.43 0.12; W(s) 3.22 -0.44 0.09; W(s) 6.01 -0.41 -0.03; W(s) 2.35 2.21 0.10"}}, "notes": ["SiCl2(CH3)2* is taken as it lands from the gas, with no full bond from its Si to the slab. A form with one may be much lower, and may be the one in which it lands on another face.", "In RPBE the reactant lies above the free molecule at this structure, so that method's rates here mean little."], "run_times": ["a search for a fragment's poses with the learned potential PET-MAD (75 atoms): 442 s on 16 vCPUs (Intel Xeon).", "a search for a step's saddles with the learned potential PET-MAD (75 atoms): 2,514 s on 16 vCPUs (AMD EPYC).", "rev-vdW-DF2 search for a saddle and its ends in our DFT code, with the learned potential PET-MAD choosing the steps, 2 runs (75 atoms): 1,694 to 7,933 s each on 16 vCPUs (AMD EPYC, Intel Xeon).", "rev-vdW-DF2 relaxation of a slab in our DFT code (64 atoms): 78 s on 16 vCPUs (Intel Xeon).", "rev-vdW-DF2 single point on a slab in our DFT code, with a search for lower electronic states, 3 runs (64 to 75 atoms): 122 to 324 s each on 16 vCPUs (AMD EPYC, Intel Xeon).", "r²SCAN+rVV10 single point on a slab in our DFT code, with a search for lower electronic states, 2 runs (64 to 75 atoms): 151 to 187 s each on 16 vCPUs (AMD EPYC).", "optB88-vdW single point on a slab in our DFT code, with a search for lower electronic states, 2 runs (64 to 75 atoms): 45 to 173 s each on 16 vCPUs (AMD EPYC, Intel Xeon).", "RPBE single point on a slab in our DFT code, with a search for lower electronic states, 2 runs (64 to 75 atoms): 29 to 89 s each on 16 vCPUs (AMD EPYC).", "searches for saddles and their ends with a learned potential, and not DFT (75 atoms): 14 s on one shared H100.", "rev-vdW-DF2 relaxation of a held top in our DFT code, with the learned potential PET-MAD choosing the steps (75 atoms): 135 s on 16 vCPUs (AMD EPYC).", "rev-vdW-DF2 force constants of an adsorbate by finite differences in our DFT code, 2 runs (75 atoms): 812 to 877 s each on 16 vCPUs (AMD EPYC)."]}